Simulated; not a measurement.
{"formula": "TbScO3", "space_group": "Pnma", "property": "quasiparticle band gap", "method": {"name": "G₀W₀ from r²SCAN, without phonons or spin–orbit coupling", "program": "our DFT code", "known_error": "In our tests on five crystals with 4f electrons in the core, to which it gave 4 to 7 eV, G₀W₀ from r²SCAN lay 0.4 to 2.2 eV above the measured gap, mostly an edge of absorption, which real 4f levels can lower."}, "notes": ["The 4f electrons of Tb are held in the core, so this is the gap between the other bands, and any 4f level inside it is missed. There is no harder PAW file with that core, so every run has the usual one for Tb.", "Excitons absorb light below this gap: by some tens of meV in a covalent semiconductor, by up to several tenths of an eV in an oxide, and by 1 to 4 eV where molecular ions or separate groups, such as NO₂⁻ or VO₄³⁻, hold them.", "Our DFT code gives the quasiparticle levels, and our own scripts extrapolate them in plane waves and k-points and interpolate them onto a denser mesh of k-points.", "Coordinates of k are in the reciprocal axes of the conventional cell.", "The remaining notes are on the crystal's structure and ground state.", "Tb is calculated as trivalent, with its 4f electrons held in the core, so their moment and levels are left out. Its PAW file is pslibrary's, regenerated with an added f projector that was set by agreement with VASP."], "caution": "Some of these results are doubtful; see the notes after them.", "structure": {"cell": {"a": 5.726, "b": 7.915, "c": 5.434}, "sites": [["Tb", "4c", 0.063, 0.25, 0.4802], ["Sc", "4a", 0, 0, 0], ["O", "4c", 0.4464, 0.25, 0.627], ["O", "8d", 0.1945, 0.5664, 0.6919]], "relaxed_in": "r²SCAN", "starting_structure": "a measured one from the Crystallography Open Database"}, "values": {"band_gap_eV": 7.16, "gap_type": "direct, or nearly so", "valence_top_at": "Γ", "conduction_bottom_at": "Γ", "least_direct_gap_eV": 7.16, "numerical_error_eV": 0.07, "quasiparticle_weight_at_valence_top": 0.77, "quasiparticle_weight_at_conduction_bottom": 0.8, "gap_between_the_same_states_in_r²SCAN_eV": 5.07, "gap_between_the_same_states_with_bare_exchange_eV": 16.9}, "measured": ["Measured on TbScO3 (Pnma): band gap 5.61 eV (film, ellipsometry).", "Measured on TbScO3 (Pnma): optical gap 5.61 eV (extrapolated as a direct edge, at an unstated temperature, by spectroscopic ellipsometry, on a film)."], "ground_state": {"method": "r²SCAN", "program": "our DFT code", "energy_above_hull_meV_per_atom": 4, "band_gap_eV": 5.07, "magnetic_order_without_4f_moments": "none"}, "notes_on_the_results": {"notes": ["Other k-points, in another valley or along a flat band, lie so near an edge in energy that whether the gap is direct is too close to tell. Taken at face value, the conduction band is 0.03 eV higher at the zone-boundary point k = (0.5, 0, 0.5) than at Γ.", "On 32 k-points, with the screening and the empty bands cut off at 100 eV, G₀W₀'s gap is an unconverged 6.91 eV. Extrapolating the mesh, from 16 and 32 points, changes that by 0.00 eV. Extrapolating the basis, by runs with harder PAW files and cutoffs of up to 260 eV on a coarser mesh, and by a remainder that is fitted to higher cutoffs in small cells, changes it by +0.25 eV. The numerical error is about ±0.07 eV, mostly from the basis.", "The remaining notes are on the crystal's structure and ground state.", "Only estimates put some other structures of this formula higher, so one may still be lower. They rest partly on a stored DFT result in VASP's r²SCAN, shifted by a fit to the scale of our DFT code's r²SCAN, and partly on a structure that a learned potential relaxed, and DFT didn't.", "Tb's filled 4f level can really lie above the anions' bands, and narrow the gap greatly. Tb₂O₃'s measured optical gap is 3.8 eV (quoted by Gillen et al., arXiv:1208.0503), while in our test HSE06 gave 5.1 with Tb's 4f shell frozen."]}, "run_times": {"this_property": ["Our DFT code, G₀W₀@r²SCAN quasiparticle energies with their ground state, 4 runs (20 atoms): from 10 s (2 k-points, 639 bands, 100 eV screening cutoff) to 70 s (16 k-points, 639 bands, 100 eV screening cutoff) on 4 vCPUs (AMD EPYC), summing to 2.1 min.", "Our DFT code, G₀W₀@r²SCAN quasiparticle energies with their ground state, 2 runs (20 atoms): 29 s (2 k-points, 2,424 bands, 260 eV screening cutoff) and 69 s (32 k-points, 639 bands, 100 eV screening cutoff) on 16 vCPUs (AMD EPYC).", "Our DFT code, r²SCAN single point with band energies (20 atoms, 36 k-points, bands at 6 k-points): 8 s on 4 vCPUs (AMD EPYC).", "Together these used 35 vCPU-minutes."]}}